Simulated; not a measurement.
{"material": "Si₀.₅₆₂₅Ge₀.₄₃₇₅/Ge on Ge(001)", "family": "junctions of silicon, germanium and tin", "design": {"substrate": "Ge", "face": "001", "first": "Si0.5625Ge0.4375", "second": "Ge"}, "junction": "Si₀.₅₆₂₅Ge₀.₄₃₇₅/Ge on Ge(001)", "substrate": "Ge", "face": "001", "method": "VASP. Each layer is strained to the substrate's lattice and relaxed in r²SCAN+rVV10. Its band edges are HSE06's, plus the shift that spin–orbit coupling gives the valence edge in r²SCAN. A superlattice of the two, relaxed in r²SCAN, lines them up. An alloy's conduction edge is the centre of its lowest unfolded valley. Its valence edge comes from the centre of its cell's three top levels, split again by the standard three-band formula, with its parents' calculated splitting under this strain and the cell's own strength of spin–orbit coupling.", "check_against_measurements": {"summary": "Against 19 measured junctions on (001), the barrier for holes missed by 0.10 eV on average, which passed narrowly. Most were measured by only one laboratory each, 17 have pure silicon as one side, and only three differ in tin, by up to 10%. The four barriers for electrons all join silicon to alloys with at most 35% germanium, so those in germanium-rich or tin alloys are unchecked, as are junctions of germanium with its tin alloys, the (110) face and the gaps.", "properties": {"barrier for holes": {"bar": "met", "least_change_taken_as_resolved": "0.2 eV"}, "barrier for electrons": {"bar": "missed, with only four measured junctions against the six needed, though those were 0.05 eV off on average", "least_change_taken_as_resolved": "0.2 eV"}}}, "limits": "The atoms are at rest and the interfaces abrupt. Each layer is taken as coherent and uniform, whether or not it could be grown so. This method's gaps are mostly too small, by up to about 0.3 eV in cubic III–V compounds, 0.5 in cubic II–VI ones and 0.9 in ZnO, so it can close a narrow gap that is really open. Against the centre of the top levels in cells of 256 atoms, in r²SCAN without spin–orbit coupling, an alloy's valence edge was mostly within 0.04 eV, but up to 0.12 too low in alloys of very unlike anions, whose highest, partly localised level lay up to 0.18 above it. The small cell also mixes the valleys, so the conduction edge can lie 0.3 eV above the cell's lowest level, and is then uncertain by about 0.1.", "definition": "A barrier is the step in energy that a carrier meets in passing from the first layer into the second, as the mean of the superlattice's two interfaces. For electrons it is the second layer's conduction edge less the first's, and for holes the first layer's valence edge less the second's.", "barriers_eV": {"HSE06": {"electrons": 0.395, "holes": -0.238}, "HSE06 with spin–orbit coupling": {"electrons": 0.395, "holes": -0.319}}, "alignment_as_calculated": "of type II, with electrons in the first layer and holes in the second, whose edges lie 0.32 eV apart", "first_layer": {"material": "Si0.5625Ge0.4375", "cell": "one special quasirandom structure of 32 atoms", "unstrained_a_by_Vegards_law_A": 5.527, "mean_strain_in_plane_percent": 2.23, "strain_along_growth_axis_percent": -1.86, "mean_tensile_stress_in_plane_GPa": 3.7, "mean_bond_lengths_A": {"Ge–Ge": 2.46, "Si–Ge": 2.42, "Si–Si": 2.38}, "band_gap_eV": {"HSE06": 0.655, "HSE06 with spin–orbit coupling": 0.64}, "HSE06_valleys_above_conduction_edge_eV": {"Δ": [0.39, 0.39, 0.0], "X": [0.48, 0.5, 0.18], "L": [0.58, 0.58, 0.58, 0.58], "Γ": [1.54]}, "splitting_of_top_two_valence_bands_from_its_parents_under_this_strain_eV": 0.25, "small_cells_own_highest_level_above_the_valence_edge_eV": -0.009, "structure_before_relaxing": {"cell_A": [[7.99, 0.0, 0.0], [0.0, 7.99, 0.0], [0.0, 0.0, 10.828]], "symbols": ["Si", "Si", "Ge", "Si", "Si", "Si", "Ge", "Si", "Ge", "Si", "Si", "Si", "Ge", "Ge", "Si", "Ge", "Si", "Si", "Si", "Si", "Si", "Ge", "Si", "Ge", "Ge", "Ge", "Si", "Ge", "Ge", "Ge", "Si", "Ge"], "positions_A": [[0.0, 0.0, 0.677], [1.998, 0.0, 2.03], [1.998, 1.998, 3.384], [0.0, 1.998, 4.737], [0.0, 0.0, 6.091], [1.998, 0.0, 7.444], [1.998, 1.998, 8.797], [0.0, 1.998, 10.151], [0.0, 3.995, 0.677], [1.998, 3.995, 2.03], [1.998, 5.993, 3.384], [0.0, 5.993, 4.737], [0.0, 3.995, 6.091], [1.998, 3.995, 7.444], [1.998, 5.993, 8.797], [0.0, 5.993, 10.151], [3.995, 0.0, 0.677], [5.993, 0.0, 2.03], [5.993, 1.998, 3.384], [3.995, 1.998, 4.737], [3.995, 0.0, 6.091], [5.993, 0.0, 7.444], [5.993, 1.998, 8.797], [3.995, 1.998, 10.151], [3.995, 3.995, 0.677], [5.993, 3.995, 2.03], [5.993, 5.993, 3.384], [3.995, 5.993, 4.737], [3.995, 3.995, 6.091], [5.993, 3.995, 7.444], [5.993, 5.993, 8.797], [3.995, 5.993, 10.151]]}, "structure_after_relaxing": {"cell_A": [[7.99, 0.0, 0.0], [0.0, 7.99, 0.0], [0.0, 0.0, 10.849]], "symbols": ["Si", "Si", "Ge", "Si", "Si", "Si", "Ge", "Si", "Ge", "Si", "Si", "Si", "Ge", "Ge", "Si", "Ge", "Si", "Si", "Si", "Si", "Si", "Ge", "Si", "Ge", "Ge", "Ge", "Si", "Ge", "Ge", "Ge", "Si", "Ge"], "positions_A": [[-0.007, 0.021, 0.703], [1.99, -0.018, 2.013], [1.998, 1.982, 3.39], [-0.017, 1.96, 4.741], [0.022, -0.006, 6.075], [1.991, -0.017, 7.414], [1.967, 1.953, 8.815], [-0.018, 1.96, 10.189], [0.023, 3.972, 0.678], [1.989, 4.013, 2.064], [1.968, 6.008, 3.361], [0.002, 6.031, 4.712], [-0.009, 4.003, 6.048], [1.989, 4.015, 7.467], [1.997, 6.037, 8.786], [0.003, 6.031, 10.158], [4.001, -0.007, 0.729], [5.999, 0.002, 2.041], [5.993, 1.951, 3.419], [4.013, 1.959, 4.743], [3.974, 0.021, 6.102], [6.001, 0.003, 7.442], [6.022, 1.981, 8.843], [4.015, 1.961, 10.191], [3.973, 4.005, 0.707], [6.002, 3.992, 2.097], [6.021, 6.037, 3.391], [3.992, 6.03, 4.714], [4.004, 3.971, 6.078], [6.002, 3.991, 7.499], [5.993, 6.008, 8.814], [3.992, 6.033, 10.158]]}}, "second_layer": {"material": "Ge", "cell": "four atoms", "unstrained_a_by_Vegards_law_A": 5.65, "mean_strain_in_plane_percent": 0.0, "strain_along_growth_axis_percent": 0.0, "mean_tensile_stress_in_plane_GPa": -0.0, "mean_bond_lengths_A": {"Ge–Ge": 2.447}, "band_gap_eV": {"HSE06": 0.812, "HSE06 with spin–orbit coupling": 0.716}, "HSE06_valleys_above_conduction_edge_eV": {"L": [-0.0, -0.0, 0.0, 0.0], "Γ": [0.09], "Δ": [0.24, 0.24, 0.24], "X": [0.44, 0.44, 0.44]}, "r2SCAN_splitting_of_top_two_valence_bands_eV": 0.0, "structure_before_relaxing": {"cell_A": [[3.995, 0.0, 0.0], [0.0, 3.995, 0.0], [0.0, 0.0, 5.65]], "symbols": ["Ge", "Ge", "Ge", "Ge"], "positions_A": [[0.0, 0.0, 0.706], [1.998, 0.0, 2.119], [1.998, 1.998, 3.531], [0.0, 1.998, 4.944]]}, "structure_after_relaxing": {"cell_A": [[3.995, 0.0, 0.0], [0.0, 3.995, 0.0], [0.0, 0.0, 5.65]], "symbols": ["Ge", "Ge", "Ge", "Ge"], "positions_A": [[0.0, 0.0, 0.706], [1.998, 0.0, 2.119], [1.998, 1.998, 3.531], [0.0, 1.998, 4.944]]}}, "superlattice_before_relaxing": {"cell_A": [[7.99, 0.0, 0.0], [0.0, 7.99, 0.0], [0.0, 0.0, 33.223]], "symbols": ["Si", "Si", "Ge", "Si", "Si", "Si", "Ge", "Si", "Ge", "Si", "Si", "Si", "Ge", "Ge", "Si", "Ge", "Si", "Si", "Si", "Si", "Si", "Ge", "Si", "Ge", "Ge", "Ge", "Si", "Ge", "Ge", "Ge", "Si", "Ge", "Si", "Si", "Ge", "Si", "Ge", "Si", "Si", "Si", "Si", "Si", "Si", "Si", "Ge", "Ge", "Si", "Ge", "Ge", "Ge", "Ge", "Ge", "Ge", "Ge", "Ge", "Ge", "Ge", "Ge", "Ge", "Ge", "Ge", "Ge", "Ge", "Ge", "Ge", "Ge", "Ge", "Ge", "Ge", "Ge", "Ge", "Ge", "Ge", "Ge", "Ge", "Ge", "Ge", "Ge", "Ge", "Ge", "Ge", "Ge", "Ge", "Ge", "Ge", "Ge", "Ge", "Ge", "Ge", "Ge", "Ge", "Ge", "Ge", "Ge", "Ge", "Ge"], "positions_A": [[7.983, 0.021, 0.703], [1.99, 7.973, 2.013], [1.998, 1.982, 3.39], [7.973, 1.96, 4.741], [0.022, 7.984, 6.075], [1.991, 7.973, 7.414], [1.967, 1.953, 8.815], [7.972, 1.96, 10.189], [0.023, 3.972, 0.678], [1.989, 4.013, 2.064], [1.968, 6.008, 3.361], [0.002, 6.031, 4.712], [7.981, 4.003, 6.048], [1.989, 4.015, 7.467], [1.997, 6.037, 8.786], [0.003, 6.031, 10.158], [4.001, 7.983, 0.729], [5.999, 0.002, 2.041], [5.993, 1.951, 3.419], [4.013, 1.959, 4.743], [3.974, 0.021, 6.102], [6.001, 0.003, 7.442], [6.022, 1.981, 8.843], [4.015, 1.961, 10.191], [3.973, 4.005, 0.707], [6.002, 3.992, 2.097], [6.021, 6.037, 3.391], [3.992, 6.03, 4.714], [4.004, 3.971, 6.078], [6.002, 3.991, 7.499], [5.993, 6.008, 8.814], [3.992, 6.033, 10.158], [7.983, 0.021, 11.552], [1.99, 7.973, 12.862], [1.998, 1.982, 14.239], [7.973, 1.96, 15.59], [0.023, 3.972, 11.527], [1.989, 4.013, 12.913], [1.968, 6.008, 14.21], [0.002, 6.031, 15.561], [4.001, 7.983, 11.578], [5.999, 0.002, 12.89], [5.993, 1.951, 14.268], [4.013, 1.959, 15.592], [3.973, 4.005, 11.556], [6.002, 3.992, 12.946], [6.021, 6.037, 14.239], [3.992, 6.03, 15.562], [7.99, 7.99, 16.98], [1.998, 7.99, 18.392], [1.998, 1.998, 19.805], [7.99, 1.998, 21.217], [7.99, 7.99, 22.63], [1.998, 7.99, 24.042], [1.998, 1.998, 25.455], [7.99, 1.998, 26.867], [7.99, 7.99, 28.28], [1.998, 7.99, 29.692], [1.998, 1.998, 31.105], [7.99, 1.998, 32.517], [7.99, 3.995, 16.98], [1.998, 3.995, 18.392], [1.998, 5.993, 19.805], [7.99, 5.993, 21.217], [7.99, 3.995, 22.63], [1.998, 3.995, 24.042], [1.998, 5.993, 25.455], [7.99, 5.993, 26.867], [7.99, 3.995, 28.28], [1.998, 3.995, 29.692], [1.998, 5.993, 31.105], [7.99, 5.993, 32.517], [3.995, 7.99, 16.98], [5.993, 7.99, 18.392], [5.993, 1.998, 19.805], [3.995, 1.998, 21.217], [3.995, 7.99, 22.63], [5.993, 7.99, 24.042], [5.993, 1.998, 25.455], [3.995, 1.998, 26.867], [3.995, 7.99, 28.28], [5.993, 7.99, 29.692], [5.993, 1.998, 31.105], [3.995, 1.998, 32.517], [3.995, 3.995, 16.98], [5.993, 3.995, 18.392], [5.993, 5.993, 19.805], [3.995, 5.993, 21.217], [3.995, 3.995, 22.63], [5.993, 3.995, 24.042], [5.993, 5.993, 25.455], [3.995, 5.993, 26.867], [3.995, 3.995, 28.28], [5.993, 3.995, 29.692], [5.993, 5.993, 31.105], [3.995, 5.993, 32.517]]}, "superlattice_after_relaxing": {"cell_A": [[7.99, 0.0, 0.0], [0.0, 7.99, 0.0], [0.0, 0.0, 33.223]], "symbols": ["Si", "Si", "Ge", "Si", "Si", "Si", "Ge", "Si", "Ge", "Si", "Si", "Si", "Ge", "Ge", "Si", "Ge", "Si", "Si", "Si", "Si", "Si", "Ge", "Si", "Ge", "Ge", "Ge", "Si", "Ge", "Ge", "Ge", "Si", "Ge", "Si", "Si", "Ge", "Si", "Ge", "Si", "Si", "Si", "Si", "Si", "Si", "Si", "Ge", "Ge", "Si", "Ge", "Ge", "Ge", "Ge", "Ge", "Ge", "Ge", "Ge", "Ge", "Ge", "Ge", "Ge", "Ge", "Ge", "Ge", "Ge", "Ge", "Ge", "Ge", "Ge", "Ge", "Ge", "Ge", "Ge", "Ge", "Ge", "Ge", "Ge", "Ge", "Ge", "Ge", "Ge", "Ge", "Ge", "Ge", "Ge", "Ge", "Ge", "Ge", "Ge", "Ge", "Ge", "Ge", "Ge", "Ge", "Ge", "Ge", "Ge", "Ge"], "positions_A": [[7.988, 0.0, 0.704], [1.994, 7.966, 2.01], [1.998, 1.979, 3.388], [7.974, 1.957, 4.741], [0.022, 7.983, 6.075], [1.991, 7.972, 7.413], [1.967, 1.95, 8.816], [7.973, 1.957, 10.191], [0.022, 3.991, 0.698], [1.993, 4.016, 2.072], [1.973, 6.009, 3.367], [0.001, 6.033, 4.709], [7.981, 4.002, 6.046], [1.989, 4.015, 7.469], [1.997, 6.04, 8.786], [0.004, 6.036, 10.16], [3.998, 7.985, 0.713], [5.997, 0.003, 2.032], [5.994, 1.946, 3.421], [4.013, 1.955, 4.744], [3.975, 0.021, 6.105], [6.002, 0.003, 7.444], [6.023, 1.978, 8.847], [4.015, 1.959, 10.195], [3.974, 4.0, 0.709], [5.998, 3.988, 2.105], [6.017, 6.039, 3.388], [3.994, 6.032, 4.719], [4.005, 3.969, 6.079], [6.003, 3.99, 7.503], [5.994, 6.011, 8.817], [3.991, 6.038, 10.162], [7.983, 0.022, 11.561], [1.989, 7.975, 12.873], [1.997, 1.991, 14.246], [7.968, 1.989, 15.591], [0.025, 3.973, 11.52], [1.987, 4.014, 12.91], [1.964, 6.002, 14.212], [0.005, 6.004, 15.569], [4.001, 7.984, 11.59], [6.001, 0.002, 12.905], [5.994, 1.966, 14.267], [4.018, 1.99, 15.591], [3.971, 4.007, 11.553], [6.003, 3.995, 12.934], [6.024, 6.026, 14.245], [3.989, 6.004, 15.558], [7.992, 7.988, 16.951], [1.992, 7.996, 18.38], [1.991, 2.003, 19.791], [7.989, 2.0, 21.21], [7.991, 7.989, 22.622], [1.998, 7.99, 24.04], [1.997, 1.999, 25.455], [7.99, 2.0, 26.872], [7.988, 7.991, 28.283], [1.999, 7.989, 29.69], [2.001, 1.983, 31.118], [7.995, 1.965, 32.534], [7.985, 4.0, 16.93], [1.992, 3.991, 18.36], [1.997, 5.989, 19.781], [7.992, 5.991, 21.203], [7.99, 3.997, 22.624], [1.998, 3.995, 24.038], [1.998, 5.991, 25.457], [7.989, 5.989, 26.873], [7.991, 3.994, 28.298], [1.999, 3.995, 29.719], [1.998, 6.006, 31.122], [7.988, 6.022, 32.538], [3.993, 8.013, 16.973], [5.997, 7.988, 18.378], [5.998, 2.0, 19.787], [3.996, 2.0, 21.2], [3.994, 7.991, 22.619], [5.992, 7.989, 24.038], [5.992, 2.0, 25.454], [3.995, 2.0, 26.871], [3.997, 7.99, 28.281], [5.991, 7.992, 29.699], [5.989, 1.989, 31.128], [3.99, 1.967, 32.549], [4.0, 3.975, 16.952], [5.998, 3.999, 18.369], [5.993, 5.992, 19.79], [3.993, 5.991, 21.202], [3.995, 3.995, 22.62], [5.992, 3.996, 24.036], [5.992, 5.99, 25.455], [3.996, 5.989, 26.872], [3.994, 3.994, 28.296], [5.991, 3.992, 29.716], [5.993, 6.0, 31.119], [3.998, 6.023, 32.538]]}, "run_times": ["r²SCAN+rVV10 relaxation of a strained layer in VASP, 2 runs (4 to 32 atoms): 76 to 1,375 s each on 16 vCPUs (AMD EPYC, Intel Xeon).", "r²SCAN and HSE06 levels of a strained layer in VASP, 2 runs (4 to 32 atoms): 237 to 1,214 s each on 16 vCPUs (Intel Xeon).", "r²SCAN levels of a strained layer, without and with spin–orbit coupling, in VASP, 2 runs (4 to 32 atoms): 44 to 579 s each on 16 vCPUs (AMD EPYC).", "r²SCAN relaxation of the superlattice in VASP (96 atoms): 1,162 s on 60 vCPUs (AMD EPYC)."]}